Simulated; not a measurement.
{"formula": "Cs2Ce2SnSe6", "space_group": "C2/m", "property": "Bader charges", "method": {"name": "r²SCAN+rVV10, with Bader's analysis of the density", "program": "our DFT code", "known_error": "In our tests on over 100 crystals, our DFT code's and VASP's mean charges of an element differed by 0.01 e in the median, and by about 0.3 e at most, in perchlorates, where our DFT code's match a calculation with all the electrons."}, "notes": ["A Bader charge is not an oxidation state: in a salt it's usually smaller, and in an alloy it also counts how the atoms share the space.", "Our own script averages the atoms' charges, and gives any maximum of the density on a bond between two like atoms of a non-metal or metalloid to those atoms.", "The values leave out spin–orbit coupling.", "The remaining notes are on the crystal's structure and ground state.", "r²SCAN leaves the 4f electron of trivalent Ce at the Fermi level, which can make an insulator a metal. A partly filled 4f shell has several states in r²SCAN, and a calculation can end in one that is up to 0.1 eV per atom above the lowest."], "caution": "The crystal's structure or ground state is in some doubt; see the notes after the results.", "structure": {"cell": {"a": 7.39, "b": 12.797, "c": 8.677, "beta": 105.56}, "sites": [["Cs", "4g", 0, 0.161, 0], ["Ce", "4h", 0, 0.3337, 0.5], ["Sn", "2c", 0, 0, 0.5], ["Se", "4i", 0.2876, 0, 0.3161], ["Se", "8j", 0.2304, 0.1728, 0.6831]], "relaxed_in": "r²SCAN+rVV10", "starting_structure": "a calculated one from the Alexandria database"}, "values": {"mean_charges_e": {"Cs": 0.8, "Ce": 1.84, "Sn": 0.99, "Se": -1.05}, "mean_basin_volumes_Å3": {"Cs": 39.2, "Ce": 19.8, "Sn": 23.7, "Se": 38.4}}, "ground_state": {"method": "r²SCAN+rVV10", "program": "our DFT code", "energy_above_hull_meV_per_atom": 75, "magnetic_order": "none"}, "notes_on_the_results": {"notes": ["The basins leave out 6% of the cell, where the density is under 0.001 electrons per bohr³.", "The remaining notes are on the crystal's structure and ground state.", "In r²SCAN+rVV10, a gap as narrow as this crystal's is often half the real one, or less.", "Its Ce comes out tetravalent, with no moment, which is doubtful in a compound without N, O, F or Cl: in our tests Ce was trivalent in all 30 such compounds that had a gap and a measured structure, though most of their formulas ask for that. So the real crystal, if it exists, may have moments on Ce, and then a narrower gap or none, whatever the method's usual error."]}, "run_times": {"this_property": ["Our DFT code, r²SCAN+rVV10 single point with Bader charges (11 atoms, 100 k-points): 36 s on 16 vCPUs (Intel Xeon)."]}}